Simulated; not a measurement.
{"formula": "K3NbTe2S2", "space_group": "Fmm2", "property": "spin–orbit splittings at the band edges", "method": {"name": "r²SCAN with spin–orbit coupling", "program": "dft", "known_error": "In our tests on 11 semiconductors with no atom heavier than tellurium, r²SCAN's split-off energies were typically 5% under the measured ones (in Carrier and Wei, arXiv:cond-mat/0403409), while its gaps are usually too narrow, and its spin splittings have had only one test against measurement (Sakano et al., arXiv:1205.3005)."}, "notes": ["The bands, and so the gap, were made self-consistent with spin–orbit coupling, with no atom moved.", "Coordinates of k are in the reciprocal axes of the conventional cell.", "The remaining notes are on the crystal's structure and ground state.", "The gap in r²SCAN+rVV10 is typically 20 to 30% too narrow, by our tests."], "values": {"r²SCAN_gap_without_the_coupling_eV": 1.62, "r²SCAN_gap_with_the_coupling_eV": 1.55, "valence_top_at": "zone-boundary point k = (0, 0, 1)", "conduction_bottom_at": "zone-boundary point k = (0, 0, 1)", "valence_spin_splitting_meV": 6, "valence_spin_splitting_coefficient_α_eV_Å": 0.06, "conduction_spin_splitting_meV": 0, "conduction_spin_splitting_coefficient_α_eV_Å": 0.11}, "structure": {"cell": {"a": 10.704, "b": 12.01, "c": 8.45}, "sites": [["K", "4a", 0, 0, 0], ["K", "8b", 0.25, 0.25, 0.1053], ["Nb", "4a", 0, 0, 0.5282], ["Te", "8c", 0, 0.1841, 0.3524], ["S", "8d", 0.171, 0, 0.6828]], "relaxed_in": "r²SCAN+rVV10", "starting_structure": "a calculated one, made by putting other elements into a structure from the Materials Project or the Crystallography Open Database and relaxing it with the learned potential PET-OMat"}, "ground_state": {"method": "r²SCAN+rVV10", "program": "dft", "energy_above_hull_meV_per_atom": 55, "magnetic_order": "none"}, "notes_on_the_results": {"notes": ["Without the coupling, neither edge is a threefold level that lies clear of the other bands, so no split-off energy is given.", "Spins at the valence edge: the band's two branches lie 5.8 meV apart. The edge lies 0.049 Å⁻¹ from the zone-boundary point k = (0, 0, 1), where time reversal makes them meet, and under 1 meV higher than the band there. Near that point they part by 2αk, with a linear coefficient α of 0.06 eV Å along [1 0 0], under 0.05 along [0 1 0], and next to nothing at right angles to both. The spins circle round the point at right angles to k, in Rashba's pattern. Their component along any one axis makes up at most 71% of their squared length, with each direction of k weighted by its splitting squared. But the spin–orbit field that splits the branches keeps less to one axis than the spins do, since they follow it more fully along some axes than along others. The field's share, which is the largest α² over the sum of α² along α's three principal axes, is 65%, and counts as the overall share. Rashba's pattern makes up 96% of the spins' squared length, with the same weights.", "Spins at the conduction edge: the band's two branches lie within 1 meV of each other. Near the zone-boundary point k = (0, 0, 1) they part by 2αk, with a linear coefficient α of 0.11 eV Å along [0 1 0] and next to nothing across it. The spins keep mostly to one axis, along [1 0 0]. Their component along it makes up 100% of their squared length, with each direction of k weighted by its splitting squared. Rashba's pattern makes up 45% of the spins' squared length, with the same weights."]}, "run_times": {"this_property": ["r²SCAN single point, 2 runs (8 atoms): 10 s (45 k-points) and 21 s (189 k-points) on 4 vCPUs (Intel Xeon).", "r²SCAN single point with band energies, 2 runs (8 atoms, 45 k-points): 10 s (bands at 4 k-points) and 26 s (bands at 51 k-points) on 4 vCPUs (Intel Xeon).", "r²SCAN+SOC single point with band energies (8 atoms, 45 k-points, with a search for the band edges over many further k-points): 2.6 min on 16 vCPUs (Intel Xeon).", "Together these used 46 vCPU-minutes."]}}